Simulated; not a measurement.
{"formula": "Ca5SnS6", "space_group": "C2/m", "property": "phonon spectrum", "method": {"name": "harmonic phonons by finite displacements in r²SCAN", "program": "The DFT code for the forces and phonopy 4.13 for the interpolation, with our own scripts for the force constants and sums", "known_error": "In our tests of r²SCAN on insulators without moments, the highest optical frequency at Γ, without any longitudinal shift, was typically 1.3% from the measured one (91 crystals) and the entropy at 298 K 1.2% (62), with nine in ten within about 6 and 4%, but one soft polar mode was 30% too low."}, "notes": ["The force constants are from frozen waves at 6 distinct wavevectors, on a superlattice that is at least 14 Å across.", "The LO–TO splitting is from Born charges and ε∞ found by perturbation theory with r²SCAN.", "The optical frequencies at Γ are without the shift of the longitudinal modes.", "The sums over the modes are given whether or not the crystal survives to each temperature, and leave out anharmonicity and thermal expansion.", "An instability between the calculated wavevectors could be missed, as could a weak one to a uniform strain.", "The Debye temperature is that of a Debye spectrum with the same mean frequency, and can lie far from the usual one, which rests on the sound waves.", "The dispersion's lines are in the reciprocal axes of the conventional cell, and run from Γ up to the wave that doubles the primitive cell. A point with * is interpolated, which is least sure for the lowest branches, and can make a real mode imaginary. At ζ = 0 the longitudinal modes have their shift for that direction.", "Wavevectors q are in the reciprocal axes of the conventional cell. After ≡ comes the shortest equivalent one.", "The values leave out spin–orbit coupling.", "The remaining notes are on the crystal's structure and ground state.", "The gap in r²SCAN is typically 20 to 30% too narrow, by our tests."], "values": {"has_imaginary_modes": false, "highest_frequency_cm-1": 333, "optical_frequencies_at_gamma_cm-1": [80, 87, 88, 144, 151, 152, 153, 155, 160, 160, 161, 186, 188, 194, 194, 197, 205, 211, 214, 214, 215, 218, 218, 222, 225, 232, 235, 239, 243, 245, 246, 258, 261], "highest_longitudinal_frequency_at_gamma_cm-1": 333, "frequencies_at_zone_boundary_cm-1": {"q = (1, 0, 0) ≡ (0, 1, 0)": [64, 71, 82, 89, 103, 111, 117, 121, 139, 152, 156, 159, 160, 162, 163, 175, 189, 191, 194, 194, 205, 212, 216, 218, 218, 219, 221, 229, 237, 238, 239, 245, 258, 261, 297, 310], "q = (0, 0, 1/2)": [65, 68, 88, 101, 101, 124, 127, 144, 148, 150, 154, 154, 160, 161, 169, 173, 174, 197, 205, 206, 207, 207, 211, 214, 219, 220, 222, 224, 232, 237, 239, 243, 245, 247, 310, 323], "q = (1/2, 1/2, 0)": [68, 70, 82, 94, 106, 114, 125, 137, 143, 145, 147, 157, 162, 168, 171, 178, 182, 191, 195, 196, 201, 210, 217, 218, 219, 223, 225, 229, 234, 238, 241, 248, 250, 258, 293, 304], "q = (1/2, 1/2, 1/2)": [68, 71, 79, 103, 106, 114, 116, 118, 123, 128, 135, 150, 160, 173, 178, 182, 184, 193, 196, 200, 200, 213, 218, 219, 220, 226, 227, 227, 229, 236, 249, 258, 259, 261, 281, 290], "q = (1, 0, 1/2) ≡ (0, 1, 1/2)": [72, 72, 77, 106, 110, 116, 124, 126, 127, 134, 137, 154, 157, 159, 170, 189, 194, 195, 197, 201, 211, 214, 217, 218, 220, 220, 222, 222, 229, 238, 249, 257, 264, 265, 275, 275]}, "dispersion_cm-1": {"(ζ, 0, 0)": {"ζ = 0": [0, 0, 0, 84, 88, 98, 147, 151, 151, 153, 155, 160, 160, 162, 186, 191, 194, 194, 197, 205, 211, 214, 215, 216, 218, 220, 223, 232, 235, 239, 243, 245, 246, 258, 261, 332], "ζ = 1/2*": [68, 70, 80, 102, 111, 115, 117, 127, 141, 143, 152, 152, 156, 168, 169, 180, 186, 199, 200, 202, 206, 211, 212, 216, 218, 223, 224, 227, 232, 233, 243, 245, 251, 269, 273, 315], "ζ = 1": [64, 71, 82, 89, 103, 111, 117, 121, 139, 152, 156, 159, 160, 162, 163, 175, 189, 191, 194, 194, 205, 212, 216, 218, 218, 219, 221, 229, 237, 238, 239, 245, 258, 261, 297, 310]}, "(0, ζ, 0)": {"ζ = 0": [0, 0, 0, 80, 87, 100, 144, 151, 153, 153, 155, 160, 160, 161, 188, 192, 194, 194, 197, 205, 211, 214, 214, 218, 218, 222, 225, 227, 235, 239, 243, 245, 246, 258, 261, 332], "ζ = 1/2*": [42, 50, 73, 87, 88, 104, 122, 128, 145, 146, 155, 155, 162, 166, 180, 183, 187, 196, 200, 208, 210, 210, 214, 220, 220, 222, 224, 231, 236, 237, 241, 249, 253, 257, 267, 326], "ζ = 1": [64, 71, 82, 89, 103, 111, 117, 121, 139, 152, 156, 159, 160, 162, 163, 175, 189, 191, 194, 194, 205, 212, 216, 218, 218, 219, 221, 229, 237, 238, 239, 245, 258, 261, 297, 310]}, "(0, 0, ζ)": {"ζ = 0": [0, 0, 0, 84, 88, 95, 144, 151, 152, 153, 155, 160, 160, 169, 186, 188, 194, 194, 197, 205, 211, 214, 214, 215, 218, 221, 225, 232, 235, 239, 243, 245, 246, 257, 261, 333], "ζ = 1/4*": [47, 47, 69, 88, 91, 100, 143, 143, 148, 150, 156, 157, 158, 176, 176, 176, 194, 198, 203, 205, 207, 210, 212, 215, 217, 219, 227, 228, 231, 236, 240, 240, 245, 247, 293, 330], "ζ = 1/2": [65, 68, 88, 101, 101, 124, 127, 144, 148, 150, 154, 154, 160, 161, 169, 173, 174, 197, 205, 206, 207, 207, 211, 214, 219, 220, 222, 224, 232, 237, 239, 243, 245, 247, 310, 323]}}, "density_of_states": {"bin_width_cm-1": 20, "percent_of_modes": [0, 0, 1, 6, 5, 5, 8, 10, 7, 11, 14, 18, 7, 3, 2, 2, 1]}, "mean_frequency_cm-1": 184, "mean_frequency_by_element_cm-1": {"Ca": 181, "Sn": 86, "S": 202}, "debye_temperature_of_the_mean_frequency_K": 352, "widest_gap_cm-1": 0, "zero_point_energy_meV_per_atom": 34.2, "vibrational_free_energy_meV_per_atom": {"50 K": 34, "100 K": 31, "200 K": 15, "298 K": -12, "600 K": -137, "1000 K": -362}, "vibrational_entropy_J_per_K_mol_atoms": {"50 K": 2.2, "100 K": 9.0, "200 K": 21.7, "298 K": 30.6, "600 K": 47.4, "1000 K": 60.0}, "isochoric_heat_capacity_J_per_K_mol_atoms": {"50 K": 5.3, "100 K": 14.4, "200 K": 21.4, "298 K": 23.2, "600 K": 24.5, "1000 K": 24.8}, "isochoric_specific_heat_at_298_K_J_per_g_K": 0.545, "mean_on_site_force_constant_N_per_m": {"Ca": 84, "Sn": 63, "S": 82}, "rms_displacement_along_one_axis_at_298_K_Å": {"Ca": 0.094, "Sn": 0.107, "S": 0.094}, "rms_displacement_along_one_axis_at_0_K_Å": {"Ca": 0.051, "Sn": 0.043, "S": 0.054}, "rms_displacement_by_axis_at_298_K_Å": {"Ca": {"a": 0.094, "b": 0.094, "c": 0.095}, "Sn": {"a": 0.106, "b": 0.108, "c": 0.106}, "S": {"a": 0.093, "b": 0.094, "c": 0.094}}}, "structure": {"cell": {"a": 7.02, "b": 12.158, "c": 7.015, "beta": 109.49}, "sites": [["Ca", "2a", 0, 0, 0], ["Ca", "4g", 0, 0.3351, 0], ["Ca", "4h", 0, 0.1672, 0.5], ["Sn", "2d", 0, 0.5, 0.5], ["S", "4i", 0.2454, 0, 0.7534], ["S", "8j", 0.2462, 0.1694, 0.247]], "relaxed_in": "r²SCAN", "starting_structure": "a calculated one from the Alexandria database"}, "ground_state": {"method": "r²SCAN", "program": "dft", "energy_above_hull_meV_per_atom": 33, "magnetic_order": "none"}, "notes_on_the_results": {"notes": ["The zone's boundary is listed only where a wave doubles the cell. The softest mode there has 85% of its kinetic energy on Sn and 11% on Ca. Sn moves furthest.", "The spectrum has no gap wider than 6 cm⁻¹."]}, "run_times": {"this_property": ["r²SCAN single point (12 atoms, 128 k-points): 24 s on 4 vCPUs (AMD EPYC).", "r²SCAN single point, 98 runs: from 7 s (12 atoms, 128 k-points) to 32 s (24 atoms, 64 k-points) on 16 vCPUs, summing to 32 min.", "r²SCAN DFPT permittivity and Born charges with their ground state (12 atoms, 4×4×4 k-mesh, further k-points of its own for the field's response): 20 s on 16 vCPUs (AMD EPYC).", "phonopy, phonon spectrum and thermal properties from given force constants (12 atoms): 3 s on 4 vCPUs (AMD EPYC).", "phonopy, phonon density of states from given force constants (12 atoms): 2 s on 4 vCPUs (AMD EPYC).", "phonopy, phonon dispersion from given force constants (12 atoms): 1 s on 4 vCPUs (AMD EPYC).", "Together these used 8.6 vCPU-hours."]}}